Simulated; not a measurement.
{"formula": "ZnSnSi2O6", "space_group": "C2/c", "property": "refractive index and optical absorption", "method": {"name": "r²SCAN by independent particles, moved to HSE06's gap, without excitons, local fields, phonons or spin–orbit coupling", "program": "dft", "known_error": "In our tests on 54 crystals with direct gaps over 1.2 eV, it missed the refractive index measured below the gap by 3% on average, while Abbe numbers were about a quarter too high, and absorption near the edge was often only half the measured."}, "notes": ["Coordinates of k are in the reciprocal axes of the conventional cell.", "The remaining notes are on the crystal's structure and ground state.", "The gap in r²SCAN is typically 20 to 30% too narrow, by our tests."], "values": {"refractive_index_at_long_wavelengths": 1.82, "electronic_permittivity": 3.33, "refractive_index_at_589_nm": 1.87, "refractive_index_at_589_nm_by_polarisation": {"along b": 1.82, "nearly perpendicular to the bc plane": 1.86, "at 10° from c": 1.93}, "birefringence_at_long_wavelengths": 0.093, "birefringence_at_589_nm": 0.109, "abbe_number": 25, "onset_of_direct_absorption_at_1_per_μm_eV": 4.36, "onset_above_band_gap_eV": 0.1, "onset_of_direct_absorption_at_10_per_μm_eV": 4.44, "direct_absorption_at_589_nm_per_μm": 0, "efficiency_of_an_ideal_solar_cell_0.5_μm_thick_by_direct_absorption_percent": 0.0}, "structure": {"cell": {"a": 10.816, "b": 9.629, "c": 5.438, "beta": 110.21}, "sites": [["Zn", "4e", 0, 0.2132, 0.25], ["Sn", "4e", 0, 0.6498, 0.25], ["Si", "8f", 0.2285, 0.0944, 0.7193], ["O", "8f", 0.0905, 0.1812, 0.6179], ["O", "8f", 0.1441, 0.3071, 0.1671], ["O", "8f", 0.2278, 0.0084, 0.4586]], "relaxed_in": "r²SCAN", "starting_structure": "a calculated one from the Alexandria database"}, "ground_state": {"method": "r²SCAN", "program": "dft", "energy_above_hull_meV_per_atom": 86, "magnetic_order": "none"}, "notes_on_the_results": {"notes": ["Every transition is moved up by 0.66 eV, which makes the least direct gap 4.35 eV, as in HSE06. The band gap in HSE06 is 4.26 eV, and without phonons nothing is absorbed between the two.", "The transition across r²SCAN's least direct gap, at a point near k = (0.74, 0, −0.03), is weak: its Kane energy 2|p|²/m is 0.14 eV, as a mean over polarisations. The first transition at that point whose mean Kane energy is 1 eV or more lies 0.31 eV higher. But absorption is strong just above that gap, so the transition across the least direct gap doesn't describe the edge.", "The polarisations' onsets lie close together: their spread, from where one reaches 1 per μm to where all do, is 0.07 eV.", "Up to 11 eV, the mean ε₂, smoothed by 0.1 eV, has peaks of 2.7 at 4.6 eV, 2.4 at 5.0 eV, 3.8 at 6.8 eV and 3.0 at 8.1 eV.", "The onsets share the error of HSE06's gap. In our tests on crystals other than halides to which it gave 4 to 6 eV, HSE06 missed 14 measured band gaps by 0.4 eV on average, nearly always too narrow, and 28 edges of absorption by as much, either way."]}, "run_times": {"this_property": ["HSE06 single point with band energies (20 atoms, 24 k-points, bands at 5 k-points): 17 s on 16 vCPUs (AMD EPYC).", "r²SCAN single point with independent-particle optics (20 atoms, 75 k-points, 129 bands, k·p interpolation between the k-points): 64 s on 4 vCPUs (AMD EPYC).", "r²SCAN single point with independent-particle optics (20 atoms, 75 k-points, 1 k-point for the optics, 35 empty bands): 26 s on 4 vCPUs (AMD EPYC).", "Together these used 11 vCPU-minutes."]}}